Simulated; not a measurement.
{"material": "P6₂22 NbGe₂(10-10) on Pnma Cr₃C(001)", "family": "joints between two conductors", "design": {"substrate": "Cr3C", "film": "NbGe2", "fit": 1}, "method": "One abrupt interface between two stoichiometric slabs in vacuum, at 0 K, with the film strained to the substrate. Indices are on the axes of each space group's standard setting. Each crystal was relaxed beforehand in r²SCAN+rVV10 in VASP. The learned potential PET-MAD ranked its faces and endings, and with D3 chose the arrangement, and but for magnetic metals and some other magnets set the film's thinning and inner displacements and each slab's far face, which DFT holds as they are. r²SCAN+rVV10 in our DFT code (PAW, 480 eV, dipole correction) relaxed up to 6 Å on each side of the interface, and the same atoms of each slab alone, for up to three pairs of endings. The values are those of the pair with the highest work of separation less the cost of its two cuts, which is the potential's less what the bare slabs gain in DFT.", "check_against_measurements": {"summary": "The works were compared with published values for 30 pairs. The 6 pairs of solid elements, whose values rest on estimated surface energies, were 0.27 J/m² off (root mean square), but the 24 of a metal on a carbide, nitride or boride, mostly measured as liquid drops and then raised by 28% (the median by which the solid metals' calculated surface energies exceed their liquids' measured surface tensions), were 1.3 J/m² too high on average, and their differences hardly beat predicting none (1.15 against 1.26 J/m²). The work functions of 41 faces, nearly all of elements, were 0.31 eV off, and 0.11 eV too low on average. Works between other compounds, and the distance, are unchecked. About a fifth of the library was added after this comparison: most of its magnets, ordered alloys and semimetals, every crystal of over 24 atoms, and those with Pr, Nd or a noble gas.", "properties": {"work of separation": {"bar": "missed, with an error in a change of 1.18 J/m², against a bar of 0.45 and 1.44 for predicting no change", "least_change_taken_as_resolved": "1.45 J/m²"}, "contact potential": {"bar": "missed, with an error in a change of 0.41 eV, against a bar of 0.30 and 0.82 for predicting no change", "least_change_taken_as_resolved": "0.45 eV"}}}, "warnings": ["Nothing tests how far the two crystals would react in time, or whether this interface could be grown. Other faces, endings or oxygen contents can give very different values."], "substrate": {"formula": "Cr3C", "space_group": "Pnma", "lattice_lengths_A": [5.187, 6.558, 4.47], "face": "(001)", "cells_in_the_ending": 1, "outer_planes_before_relaxing": "Cr₃, Cr₃ at 0.8 Å, C at 1.2 Å, C at 1.9 Å", "on_the_relaxed_bare_face": "each element's outermost atom lies at a depth of 0.0 Å for Cr and 1.1 Å for C", "bare_work_function_eV": 4.44}, "film": {"formula": "NbGe2", "space_group": "P6_222", "lattice_lengths_A": [4.957, 4.957, 6.768], "face": "(10-10)", "cells_in_the_ending": 1, "outer_planes_before_relaxing": "Nb, Ge₂ at 0.7 Å, Ge at 1.4 Å, Nb₂ at 2.1 Å", "on_the_relaxed_bare_face": "each element's outermost atom lies at a depth of 0.0 Å for Nb and 0.2 Å for Ge", "note": "The lattice lengths are the unstrained crystal's, and the bare levels the strained film's.", "bare_work_function_eV": 3.88}, "fit": "1 cell of NbGe₂(10-10) on 1 of Cr₃C(001), with [1-210] along [100], in 34.0 Å² and 75 atoms; the film is strained by +4.6% and −3.1% in the plane and +0.7% along its normal", "values": {"work_of_separation_J_per_m2": 4.61, "shortest_distance_across_A": 2.37, "contact_potential_eV": -0.56}, "standard_errors": {"work_of_separation_J_per_m2": 0.23, "contact_potential_eV": 0.1, "shortest_distance_across_A": 0.13}, "definitions": {"work_of_separation_J_per_m2": "The energy to part the interface into two relaxed slabs, with the film still strained.", "shortest_distance_across_A": "The shortest distance between an atom of the substrate and one of the film.", "contact_potential_eV": "The film's work function less the substrate's, on the bare faces that join.", "standard_errors": "Rough allowances for tied endings, a field in a slab, charge in r²SCAN's bands or a semimetal's gap on the k-mesh. They aren't statistical, and leave out the method's own error."}, "search": ["the learned potential PET-MAD, with D3's dispersion, relaxed 48 placings of 6 pairs of endings, and has a work of separation of 4.83 J/m² for this one", "Cr₃C ends, before relaxing and in one cell of its face, in Cr₃, Cr₃ at 0.8 Å, C at 1.2 Å, C at 1.9 Å", "NbGe₂ ends, before relaxing and in one cell of its face, in Nb, Ge₂ at 0.7 Å, Ge at 1.4 Å, Nb₂ at 2.1 Å", "NbGe₂ is chiral, and the search may have laid it in either hand"], "other_endings": ["in the same DFT with Cr₃C ending in C, Cr₃ at 0.4 Å, Cr₃ at 1.2 Å, C at 1.6 Å, which ranks 0.23 J/m² behind: contact potential −0.76 eV and work of separation 4.15 J/m², with a bare work function of 4.65 eV for Cr₃C and Nb–C nearest across (its joined cell's furthest atom, of C, moved 0.72 Å)", "in the same DFT with NbGe₂ ending in Ge₂, Ge at 0.7 Å, Nb₂ at 1.4 Å, Ge at 2.2 Å, which ranks 0.28 J/m² behind: contact potential +0.20 eV and work of separation 4.32 J/m², with a bare work function of 4.64 eV for NbGe₂ and Ge–Cr nearest across (its joined cell's furthest atom, of Ge, moved 0.55 Å)", "another pair of endings ties with the first, in this ranking or in the potential's alone, so its values could have come first"], "bonding": "shortest distance across 2.37 Å (Nb–Cr, the film's atom first); contacts within 1.17 times their covalent radii and 0.7 Å of both atoms' shortest: Nb–Cr 17.6 per nm² at 2.37–3.30 Å, Ge–Cr 29.4 per nm² at 2.45–2.96 Å", "structure": {"cell_A": [[5.187, 0.0, 0.0], [0.0, 6.558, 0.0], [0.0, 0.0, 40.32]], "symbols": "C C Cr Cr Cr Cr Cr Cr C C Cr Cr Cr Cr Cr Cr C C Cr Cr Cr Cr Cr Cr C C Cr Cr Cr Cr Cr Cr C C Cr Cr Cr Cr Cr Cr C C Cr Cr Cr Cr Cr Cr Ge Ge Ge Nb Nb Ge Ge Ge Nb Ge Ge Ge Nb Nb Ge Ge Ge Nb Ge Ge Ge Nb Nb Ge Ge Ge Nb", "substrate_atoms": 48, "positions_from_the_learned_potential_A": [[3.45, 4.92, 7.13], [2.11, 1.64, 7.96], [5.08, 4.92, 7.99], [3.46, 0.28, 7.93], [3.46, 3.01, 7.93], [0.93, 0.34, 8.75], [0.93, 2.94, 8.75], [2.4, 4.92, 8.69], [4.57, 1.64, 9.07], [0.64, 4.92, 9.82], [2.76, 1.64, 10.08], [4.22, 6.2, 10.11], [4.23, 3.64, 10.11], [1.68, 6.19, 10.97], [1.68, 3.65, 10.97], [0.13, 1.64, 10.96], [3.26, 4.92, 11.38], [1.94, 1.64, 11.95], [5.06, 4.92, 12.36], [3.5, 0.36, 12.38], [3.5, 2.92, 12.38], [0.9, 0.36, 13.19], [0.9, 2.92, 13.19], [2.46, 4.92, 13.21], [4.53, 1.64, 13.59], [0.65, 4.92, 14.22], [2.72, 1.64, 14.59], [4.28, 6.2, 14.62], [4.28, 3.64, 14.62], [1.68, 6.18, 15.45], [1.68, 3.65, 15.48], [0.15, 1.65, 15.44], [3.25, 4.91, 15.85], [1.91, 1.67, 16.44], [5.05, 4.88, 16.81], [3.51, 0.42, 16.81], [3.51, 2.88, 16.9], [0.94, 0.36, 17.66], [0.95, 2.89, 17.79], [2.44, 4.93, 17.72], [4.51, 1.63, 18.14], [0.68, 4.87, 18.7], [2.76, 1.52, 19.23], [4.24, 6.13, 18.94], [4.22, 3.64, 19.08], [1.42, 6.2, 20.04], [1.9, 3.67, 20.01], [0.19, 1.52, 19.93], [2.26, 1.04, 33.19], [0.15, 3.37, 33.19], [3.79, 5.48, 32.53], [5.04, 1.1, 31.76], [2.54, 3.3, 31.75], [1.2, 5.48, 31.38], [5.1, 3.33, 30.39], [2.49, 1.07, 30.39], [3.79, 5.48, 29.58], [5.13, 1.11, 28.97], [2.46, 3.29, 28.97], [1.2, 5.48, 28.24], [2.49, 1.09, 27.49], [5.09, 3.3, 27.49], [3.79, 5.48, 26.77], [2.51, 3.29, 26.07], [5.05, 1.13, 26.03], [1.18, 5.48, 25.34], [2.46, 1.1, 24.6], [5.08, 3.3, 24.56], [3.79, 5.53, 23.97], [5.08, 1.09, 23.14], [2.52, 3.34, 23.35], [1.08, 5.22, 22.29], [4.37, 3.13, 21.46], [2.13, 1.47, 21.6], [3.73, 5.71, 21.26]], "relaxed_positions_A": [[3.45, 4.92, 7.13], [2.11, 1.64, 7.96], [5.08, 4.92, 7.99], [3.46, 0.28, 7.93], [3.46, 3.01, 7.93], [0.93, 0.34, 8.75], [0.93, 2.94, 8.75], [2.4, 4.92, 8.69], [4.57, 1.64, 9.07], [0.64, 4.92, 9.82], [2.76, 1.64, 10.08], [4.22, 6.2, 10.11], [4.23, 3.64, 10.11], [1.68, 6.19, 10.97], [1.68, 3.65, 10.97], [0.13, 1.64, 10.96], [3.26, 4.92, 11.38], [1.94, 1.64, 11.95], [5.06, 4.92, 12.36], [3.5, 0.36, 12.38], [3.5, 2.92, 12.38], [0.9, 0.36, 13.19], [0.9, 2.92, 13.19], [2.46, 4.92, 13.21], [4.53, 1.64, 13.59], [0.65, 4.92, 14.22], [2.72, 1.64, 14.59], [4.28, 6.2, 14.62], [4.28, 3.64, 14.62], [1.68, 6.19, 15.42], [1.68, 3.65, 15.44], [0.14, 1.65, 15.45], [3.24, 4.92, 15.83], [1.94, 1.66, 16.49], [5.03, 4.87, 16.85], [3.52, 0.36, 16.8], [3.52, 2.92, 16.84], [0.88, 0.31, 17.61], [0.9, 2.92, 17.74], [2.45, 4.91, 17.71], [4.54, 1.63, 18.08], [0.63, 4.88, 18.72], [2.61, 1.6, 18.76], [4.22, 6.15, 19.0], [4.18, 3.56, 19.18], [1.58, 6.17, 19.95], [1.88, 3.68, 19.95], [0.19, 1.43, 19.9], [2.38, 0.88, 33.06], [0.27, 3.21, 33.06], [3.91, 5.32, 32.4], [5.16, 0.94, 31.63], [2.66, 3.15, 31.62], [1.32, 5.33, 31.25], [5.22, 3.18, 30.27], [2.61, 0.91, 30.26], [3.91, 5.32, 29.45], [5.24, 0.95, 28.85], [2.58, 3.13, 28.84], [1.31, 5.32, 28.11], [2.61, 0.94, 27.36], [5.2, 3.14, 27.36], [3.91, 5.32, 26.64], [2.64, 3.12, 25.91], [5.17, 0.95, 25.92], [1.31, 5.32, 25.22], [2.58, 0.95, 24.43], [5.16, 3.12, 24.53], [3.92, 5.36, 23.95], [5.15, 0.94, 23.0], [2.66, 3.2, 23.11], [1.33, 5.27, 22.25], [5.09, 3.14, 21.63], [2.84, 1.41, 21.21], [3.89, 5.43, 21.23]], "largest_force_eV_per_A": 0.041}, "run_times": ["structure search with the learned potential PET-MAD and D3 (75 atoms): 237 s on 16 vCPUs (AMD EPYC).", "r²SCAN+rVV10 relaxation of a slab in our DFT code, 8 runs (27 to 75 atoms): 61 to 873 s each on 16 vCPUs (AMD EPYC, Intel Xeon).", "r²SCAN+rVV10 single point of a slab in our DFT code, 7 runs (27 to 75 atoms): 27 to 187 s each on 16 vCPUs (AMD EPYC)."]}